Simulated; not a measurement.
{"material": "A free film of monoclinic (P2₁/c) Hf0.5Zr0.5O2 with (001) faces, 6 layers of cations thick, at +1.5% biaxial strain, bare", "series": ["A free film of monoclinic (P2₁/c) Hf0.5Zr0.5O2 with (001) faces, 6 layers of cations thick, bare. What changes is the strain.", "A free film of a compound in the phase monoclinic (P2₁/c) with (001) faces, 6 layers of cations thick, at +1.5% biaxial strain, bare. What changes is the compound.", "A free film of Hf0.5Zr0.5O2 with faces that come from the fluorite cube's {100}, 6 layers of cations thick, at +1.5% biaxial strain, bare. What changes is the phase and its face."], "method": "Plane-wave PAW DFT in VASP 6.6.1, with static nuclei and a 600 eV cutoff, on a neutral periodic film of Hf6Zr6O24 with 14 Å of vacuum and a dipole correction. It was cut from the crystal's r²SCAN+rVV10 structure (indexed on a cell of 5.109, 5.208 and 5.269 Å at 90.0°, 99.2° and 90.0°), with a face of 5.185 × 5.286 Å at 90.0°. Hf and Zr fill alternate planes, which cross the film. Energies are on a 2×2 k-mesh that is shifted off Γ. Levels are on a 2×2 one with Γ, which can miss a band's edge, and so are HSE06's energies, as differences from r²SCAN+rVV10's. One-shot HSE06 is HSE06's energy and levels on r²SCAN+rVV10's orbitals, without self-consistency. There is no vibrational energy, substrate or electrode. The learned potential PET-MAD, with an electrostatic term of ours, relaxed 364 arrangements of a face on 1 cut between the layers of cations, with the inside held, and then 10 whole films. It also relaxed 6 starts made from the forms that like films take at another thickness or strain, in a smaller cell or in a like compound, or from its own with Hf and Zr exchanged. With steps from PET-MAD, r²SCAN+rVV10 relaxed 1 structure. No larger cell was searched, and no other phase unless this film or a like one fell into it. Every atom was free, with no symmetry. The other functionals' values are single points on that structure and on its crystal's. By our own marks, a film keeps its phase if at most a twentieth of its middle layers' bonds break, as few are new, and as vectors they lie within 0.42 Å of the crystal's on average. A bond that moves by over 1.2 Å counts as broken.", "known_errors": ["r²SCAN+rVV10's bare surface energies, as means over Wulff shapes, against 17 measured on oxides, nearly all by calorimetry on powders: 28% off on average (our mark is 25%), and 7 are too large in size; the changes between them are 79% off (mark 50%), and 37 of 49 go the right way. This missed our marks. The measurements disagree too: monoclinic ZrO2 has 3.45 J/m² by its heat of solution (Radha et al., 2009), and 1.93 by that of adsorbing water (Drazin and Castro, 2015).", "r²SCAN+rVV10's shifts of the outer atoms, against 18 from diffraction on TiO2, Al2O3, MgO and ZnO: 64% off on average (our mark is 40%), and 12 are too large in size; 16 of 18 have the right sign. This missed our marks.", "The crystals' ionisation energies in HSE06, one-shot or self-consistent, against 9 from photoemission on oxides and GaN: 7% off on average (our mark is 10%), and 3 are too large in size; the changes between them are 71% off (mark 50%), and 24 of 27 go the right way. This missed our marks.", "A search with twice the effort, from another seed, found a lower form, by over 0.02 J/m², in 0 of 40 bare films that keep their phase. The largest gain was 0.00 J/m², or 0% of their mean surface energy.", "The records give the forms so found, but a film with no such start may have missed as much.", "In PBEsol, Quantum ESPRESSO's energies for each area differ from VASP's by 1.1% on average, in 82 of our bare films.", "On average over the 306 of our bare Hf0.5Zr0.5O2 films that had both, one-shot HSE06 differs from self-consistent HSE06 by 0.2% in the energy for each area, +0.05 eV (+0.6%) in the ionisation energy and +0.13 eV (+2.4%) in the gap."], "thickness_at_the_crystal's_density_nm": 1.54, "r²SCAN+rVV10_phase": "Of the 42 bonds that its middle has as cut, it has broken 0, and it has made 0 new. As vectors they lie 0.11 Å from the crystal's. The coordination there is 6.6. So it keeps its phase.", "energies": {"about": "The film's energy over that of its crystal under the same strain, for the area of its two faces, so it's their mean.", "surface_energy_J_per_m2": {"r²SCAN+rVV10": 1.959, "r²SCAN": 1.708, "PBEsol": 1.648, "LDA": 1.92, "one-shot HSE06": 1.575, "HSE06": 1.572, "spread_as_percent_of_the_main_value": 20}, "the_compound's_usual_phase": "monoclinic (P2₁/c)", "the_film's_energy_over_that_phase's_crystal_meV_per_cation": {"r²SCAN+rVV10": 579.7, "r²SCAN": 503.1, "PBEsol": 492.1, "LDA": 588.6, "one-shot HSE06": 472.7, "HSE06": 471.8}, "its_own_crystal's_part_of_that_meV_per_cation": {"r²SCAN+rVV10": 21.1, "r²SCAN": 16.2, "PBEsol": 22.3, "LDA": 41.2, "one-shot HSE06": 23.6, "HSE06": 23.5}}, "r²SCAN+rVV10_stress": {"about": "The film's stress beyond its crystal's, as the mean of its two faces. It's positive where a face would shrink, and x is along the cell's first axis.", "surface_stress_N_per_m": {"xx": 2.31, "yy": 2.64, "xy": 5.47}, "the_crystal's_own_GPa": {"xx": 5.83, "yy": 6.82, "xy": 0.0}}, "levels_eV": {"the_top's_vacuum_over_the_bottom's": {"r²SCAN+rVV10": 0.08, "r²SCAN": 0.08, "PBEsol": 0.08, "LDA": 0.07, "HSE06": 0.08}, "about_the_edges": "Against the vacuum beside each face. The film's own edges are its last filled and first empty levels, wherever in the film they lie. The crystal's edges are those of the bulk, placed by the mean potential at the middle layers' cations, so they leave out surface states and confinement.", "the_film's_own_edges": {"r²SCAN+rVV10": {"top": {"ionisation_energy": 7.19, "electron_affinity": 3.3}, "bottom": {"ionisation_energy": 7.11, "electron_affinity": 3.22}, "gap": 3.89}, "one-shot HSE06": {"top": {"ionisation_energy": 7.95, "electron_affinity": 2.85}, "bottom": {"ionisation_energy": 7.87, "electron_affinity": 2.77}, "gap": 5.1}, "HSE06": {"top": {"ionisation_energy": 7.89, "electron_affinity": 2.91}, "bottom": {"ionisation_energy": 7.82, "electron_affinity": 2.84}, "gap": 4.98}}, "the_crystal's_edges": {"r²SCAN+rVV10": {"top": {"ionisation_energy": 7.62, "electron_affinity": 3.34}, "bottom": {"ionisation_energy": 7.54, "electron_affinity": 3.26}, "gap": 4.28}, "one-shot HSE06": {"top": {"ionisation_energy": 8.35, "electron_affinity": 2.88}, "bottom": {"ionisation_energy": 8.27, "electron_affinity": 2.8}, "gap": 5.47}, "HSE06": {"top": {"ionisation_energy": 8.32, "electron_affinity": 2.94}, "bottom": {"ionisation_energy": 8.24, "electron_affinity": 2.87}, "gap": 5.37}}}, "r²SCAN+rVV10_structure": {"about": "Coordinations are Hoppe's effective ones, with their weighted bond lengths. An anion's charge is Bader's, with its hydrogens'. A face's anions are those down to 1.2 Å under its outer layer of cations.", "space_group_within_0.05_A": "P1", "its_cut_leaves_two_like_faces": true, "the_crystal": {"coordination": 6.8, "bond_A": 2.147, "bader_charge_e": 2.67, "anions": ["4 O on 3 cations at 2.10 Å, -1.31 e", "4 O on 4 cations at 2.21 Å, -1.36 e"]}, "layers_of_cations_from_the_top": {"coordination": [4.9, 6.3, 6.6, 6.6, 6.3, 4.9], "bond_A": [2.067, 2.133, 2.141, 2.141, 2.13, 2.067], "bader_charge_e": [2.6, 2.66, 2.66, 2.66, 2.66, 2.6]}, "spacings_between_them_A": [2.613, 2.6, 2.594, 2.601, 2.615], "their_changes_from_the_crystal's_percent": [1.9, 1.3, 1.1, 1.4, 1.9], "each_face's_anions_and_any_foreign_ones_inside": {"top": ["2 O on 2 cations at 2.05 Å, -1.28 e", "1 O on 3 cations at 2.06 Å, -1.28 e", "1 O on 4 cations at 2.26 Å, -1.37 e"], "bottom": ["2 O on 2 cations at 2.05 Å, -1.28 e", "1 O on 3 cations at 2.06 Å, -1.28 e", "1 O on 4 cations at 2.26 Å, -1.37 e"]}, "cell_A": [[5.185, 0.0, 0.0], [0.0, 5.286, 0.0], [0.0, 0.0, 29.0]], "fractional_positions": {"O": "0.3383 0.6973 0.7594; 0.8903 0.1888 0.7469; 0.8204 0.6905 0.7048; 0.4213 0.2438 0.6898; 0.3620 0.7653 0.6714; 0.9814 0.3276 0.6531; 0.8872 0.8289 0.6165; 0.5152 0.2552 0.5960; 0.4346 0.7409 0.5837; 0.0699 0.1725 0.5629; 0.9706 0.6685 0.5277; 0.6021 0.2433 0.5054; 0.5183 0.7568 0.4946; 0.1554 0.3281 0.4734; 0.0579 0.8307 0.4379; 0.6853 0.2618 0.4164; 0.6056 0.7478 0.4039; 0.2378 0.1785 0.3847; 0.1480 0.6743 0.3469; 0.7568 0.2341 0.3289; 0.7022 0.7539 0.3099; 0.3046 0.3081 0.2963; 0.2438 0.8131 0.2531; 0.7883 0.2927 0.2406", "Zr": "0.5773 0.9430 0.7293; 0.6527 0.5460 0.6408; 0.7383 0.9555 0.5518; 0.8258 0.5446 0.4623; 0.9165 0.9542 0.3718; 0.0129 0.5439 0.2787", "Hf": "0.1150 0.4561 0.7199; 0.2119 0.0469 0.6283; 0.3012 0.4557 0.5380; 0.3887 0.0464 0.4486; 0.4723 0.4557 0.3596; 0.5490 0.0566 0.2724"}}, "run_times": ["a crystal's r²SCAN+rVV10 relaxation in VASP, with steps from PET-MAD, 3 runs (12 atoms): 255 to 283 s each on 16 vCPUs (AMD EPYC, Intel Xeon).", "a search of the faces with the learned potential PET-MAD, 2 runs (36 atoms): 126 to 222 s each on 16 vCPUs (AMD EPYC).", "a film's r²SCAN+rVV10 relaxation in VASP, with steps from PET-MAD (36 atoms): 713 s on 16 vCPUs (AMD EPYC).", "relaxations with the learned potential PET-MAD (36 atoms): 37 s on 8 vCPUs (AMD EPYC).", "a film's single points in VASP, in r²SCAN+rVV10, r²SCAN, PBEsol and the LDA, with Bader's charges by critic2 (36 atoms): 471 s on 16 vCPUs (Intel Xeon).", "a film's one-shot HSE06 single point in VASP, after one in r²SCAN+rVV10 (36 atoms): 319 s on 16 vCPUs (AMD EPYC).", "a film's HSE06 single point in VASP, after one in r²SCAN+rVV10 (36 atoms): 2,184 s on 32 vCPUs (AMD EPYC).", "a crystal's single points in VASP, in r²SCAN+rVV10, r²SCAN, PBEsol and the LDA, with Bader's charges by critic2, 2 runs (12 atoms): 227 to 230 s each on 8 vCPUs (AMD EPYC).", "a crystal's one-shot HSE06 single point in VASP, after one in r²SCAN+rVV10, 4 runs (12 atoms): 151 to 210 s each on 8 vCPUs (AMD EPYC).", "a crystal's HSE06 single point in VASP, after one in r²SCAN+rVV10, 2 runs (12 atoms): 550 to 619 s each on 16 vCPUs (Intel Xeon).", "a crystal's single points in VASP, in r²SCAN+rVV10, r²SCAN, PBEsol and the LDA, with Bader's charges by critic2, 2 runs (12 atoms): 261 to 322 s each on 16 vCPUs (AMD EPYC).", "a crystal's HSE06 single point in VASP, after one in r²SCAN+rVV10, 2 runs (12 atoms): 861 to 929 s each on 32 vCPUs (AMD EPYC)."]}